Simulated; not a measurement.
{"formula": "Rb2Sc2In2O7", "space_group": "P-31m", "property": "orbital make-up of the electronic states", "method": {"name": "r²SCAN, with Löwdin's projections of the states", "program": "our DFT code", "known_error": "In our tests on 61 crystals, our DFT code and VASP agreed within 0.05 eV on a centre and 1 point on a share nine times in ten, but another choice of orbitals often changes a share by 10 to 60% of itself, and typically moves a centre by 0.1 eV, or by 0.3 for an early metal's d and 0.7 for a metal's p."}, "notes": ["Our DFT code projects the states on free atoms' orbitals, made orthogonal by Löwdin's method, and our own script averages over energy, so counts and shares are approximate.", "A shell's centre is the mean energy of the middle 80% of its filled states, over all its element's atoms, and its marks are the means around their 10% and 90% points. Its count includes its share of the bonds, so a formally empty shell has one too.", "What a shell has below the lowest energy that is counted, as in the 2s bands of N, O and F, is left out, so its count can be short.", "Energies are from the valence-band top, and states are counted down to −12 eV, or −17 for Rb 4p and In 5s. A shell may have gaps between its marks, so its centre is a mean and needn't be a level. Weight in a distant band can pull a mark far out, and the centre too.", "The shares of the highest filled and the lowest empty state are means over any states that are degenerate with them. Those within 0.3 eV can differ, since a flatter band nearby can outweigh that state.", "The d shell of Sc is wide enough to take in part of the neighbours' states, so its weight in the filled states can be too high.", "These states are calculated without spin–orbit coupling, which would split In 5p and Rb 4p.", "The remaining notes are on the crystal's structure and ground state.", "The gap in r²SCAN is typically 20 to 30% too narrow, by our tests."], "caution": "Some of these results are doubtful; see the notes after them.", "structure": {"cell": {"a": 5.562, "c": 7.334}, "sites": [["Rb", "2c", "1/3", "2/3", 0], ["Sc", "2d", "1/3", "2/3", 0.5], ["In", "2e", 0, 0, 0.2774], ["O", "1a", 0, 0, 0], ["O", "6k", 0.3615, 0, 0.3412]], "relaxed_in": "r²SCAN", "starting_structure": "a calculated one, made by putting other elements into a structure from the Materials Project or the Crystallography Open Database and relaxing it with the learned potential PET-OMat"}, "values": {"filled_shells": {"Rb 4p": {"electrons_per_atom": 5.9, "centre_eV": -9.72, "lower_mark_eV": -10.5, "upper_mark_eV": -9.1}, "Sc 3d": {"electrons_per_atom": 1.2, "centre_eV": -1.94, "lower_mark_eV": -3.6, "upper_mark_eV": -0.9}, "In 5s": {"electrons_per_atom": 0.6, "centre_eV": -4.83, "lower_mark_eV": -13.0, "upper_mark_eV": -2.8}, "In 5p": {"electrons_per_atom": 0.8, "centre_eV": -2.44, "lower_mark_eV": -5.1, "upper_mark_eV": -1.1}, "O 2p": {"electrons_per_atom": 5.0, "centre_eV": -1.37, "lower_mark_eV": -3.2, "upper_mark_eV": -0.3}}, "shares_within_0.3_eV_of_the_valence_band_top_percent": {"O 2p": 96, "Sc 3d": 1, "In 5p": 1, "the rest": 3}, "shares_within_0.3_eV_of_the_conduction_band_bottom_percent": {"In 5s": 24, "O 2p": 23, "In 5p": 3, "Sc 3d": 1, "the rest": 49}, "shares_of_the_highest_filled_state_percent": {"O 2p": 97, "the rest": 3}, "shares_of_the_lowest_empty_state_percent": {"In 5s": 23, "O 2p": 20, "In 5p": 2, "the rest": 55}}, "ground_state": {"method": "r²SCAN", "program": "our DFT code", "energy_above_hull_meV_per_atom": 30, "magnetic_order": "none"}, "notes_on_the_results": {"notes": ["The highest energy at which Rb 4p holds most of the states is −8.96 eV, and the next band begins 3.95 eV above that.", "The rest of the states lies in shells that aren't named, such as most elements' outer s, or in no orbital, as between the atoms. At the conduction-band bottom it is so large that the named shells are a poor description. Most metals' empty p shells aren't projected on, so their neighbours' counts and shares take in part of that weight."]}, "run_times": {"this_property": ["Our DFT code, r²SCAN single point with density of states (13 atoms, 100 k-points, 1,152-point k-mesh for the density of states): 10 s on 16 vCPUs (Intel Xeon)."]}}